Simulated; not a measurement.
{"formula": "CuGeP2", "space_group": "I-42d", "property": "orbital make-up of the electronic states", "method": {"name": "r²SCAN, with Löwdin's projections of the states", "program": "our DFT code", "known_error": "In our tests on 61 crystals, our DFT code and VASP agreed within 0.05 eV on a centre and 1 point on a share nine times in ten, but another choice of orbitals often changes a share by 10 to 60% of itself, and typically moves a centre by 0.1 eV, or by 0.3 for an early metal's d and 0.7 for a metal's p."}, "notes": ["Our DFT code projects the states on free atoms' orbitals, made orthogonal by Löwdin's method, and our own script averages over energy, so counts and shares are approximate.", "A shell's centre is the mean energy of the middle 80% of its filled states, over all its element's atoms, and its marks are the means around their 10% and 90% points. Its count includes its share of the bonds, so a formally empty shell has one too.", "Energies are from the Fermi level, and states are counted down to −12 eV, or −17 for Ge 4s, Ge 4p and P 3p. A shell may have gaps between its marks, so its centre is a mean and needn't be a level. Weight in a distant band can pull a mark far out, and the centre too.", "Densities of states are of both spins, and are converged to about 5%, except beside narrow peaks and in dips. Those at the Fermi level are averaged over about 0.1 eV, so beside a steep edge they take in its tail.", "The rest of the states lies in shells that aren't named, such as most elements' outer s, or in no orbital, as between the atoms. Most metals' empty p shells aren't projected on, so their neighbours' counts and shares take in part of that weight."], "structure": {"cell": {"a": 5.318, "c": 10.509}, "sites": [["Cu", "4a", 0, 0, 0], ["Ge", "4b", 0, 0, 0.5], ["P", "8d", 0.2352, 0.25, 0.125]], "relaxed_in": "r²SCAN", "starting_structure": "a calculated one from the Alexandria database"}, "values": {"filled_shells": {"Cu 3d": {"electrons_per_atom": 9.6, "centre_eV": -3.26, "lower_mark_eV": -4.4, "upper_mark_eV": -1.6}, "Ge 4s": {"electrons_per_atom": 1.3, "centre_eV": -9.65, "lower_mark_eV": -13.1, "upper_mark_eV": -4.8}, "Ge 4p": {"electrons_per_atom": 2.4, "centre_eV": null, "lower_mark_eV": null, "upper_mark_eV": -1.6}, "P 3p": {"electrons_per_atom": 3.7, "centre_eV": -3.4, "lower_mark_eV": -6.8, "upper_mark_eV": -0.7}}, "states_at_the_fermi_level_per_eV_per_atom": 0.55, "mean_states_per_eV_per_atom_in_ranges_from_the_fermi_level": {"−1.5 to 0 eV": 0.51, "−0.3 to 0 eV": 0.46, "0 to 0.3 eV": 0.47, "0 to 1.5 eV": 0.17}, "shares_at_the_fermi_level_percent": {"P 3p": 65, "Cu 3d": 20, "Ge 4p": 6, "Ge 4s": 1, "the rest": 8}, "states_at_the_fermi_level_per_eV_per_atom_of_its_element": {"Cu 3d": 0.45, "Ge 4s": 0.022, "Ge 4p": 0.13, "P 3p": 0.7}}, "ground_state": {"method": "r²SCAN", "program": "our DFT code", "energy_above_hull_meV_per_atom": 60, "magnetic_order": "none"}, "notes_on_the_results": {"notes": ["Part of Ge 4p lies far down, among the s bands, which pull its lower mark down to −11.3 eV, and can pull its centre too, which comes out at −5.10 eV, so neither is given as a value.", "Within 1.5 eV of the Fermi level the density of states, per eV and atom and averaged over about 0.1 eV, is highest (0.71) at −1.45 eV. It stays above half of that from −2.28 to +0.23 eV, which reaches beyond those 1.5 eV. Within 1.5 eV of the Fermi level it is lowest (0.000) at the upper end of that range."]}, "run_times": {"this_property": ["Our DFT code, r²SCAN single point with density of states (8 atoms, 8×8×8 k-mesh, 14×14×14 k-mesh for the density of states): 20 s on 16 vCPUs (AMD EPYC)."]}}